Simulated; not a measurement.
{"reaction": "[Cr(C₆H₆O₇)(H₂O)₄]⁺ ⇌ [Cr(C₆H₅O₇)(H₂O)₃] + H₂O + H⁺", "what": "Loss of a proton from Cr(III) with 1 × citrate, at a net charge of +1", "ligand": {"name": "citrate", "as_a_neutral_molecule": "C₆H₈O₇", "SMILES_without_its_movable_protons,_and_with_its_donors_numbered": "[O-:1]C(CC([O-:4])=[O:5])(CC([O-:6])=[O:7])C([O-:2])=[O:3]"}, "about": "An equilibrium in water at 25 °C and infinite dilution, of the sort that decides what wet etches, cleans and polishes dissolve and keep in solution. A complex here has one central atom, and is given in its lowest form found, with whatever number of bound waters that has. Ions and ligands are crossed to fill series, so many of these species would really precipitate, polymerise or react further, or form too slowly to be seen, and none of that is considered.", "series": ["Loss of a proton from M(III) with 1 × citrate, at a net charge of +1", "Loss of a proton from Cr(III) with 1 × L, at a net charge of +1", "Loss of a proton from Cr(III) with n × citrate, at a net charge of +4 − 3n", "Loss of a proton from Cr(III) with 1 × citrate, at a net charge of q"], "method": {"solvent": "There are two models of the water, both inside a continuum. The fuller one gives each solute 12 explicit outer waters, beyond any that are bound to its centre. The other has no outer waters. The continuum has no hydrogen bonds, and hydrates small or highly charged ions too weakly, so without outer waters a reaction that neutralises charge is often too favourable by many powers of ten.", "structures": "The learned potential OrbMol-v2, with a cheap continuum and corrections from DFT, searched the number of bound waters, the donors, the protons' places, the shape and the conformation. The lowest forms were then relaxed in B3LYP-D4 by PySCF, in C-PCM water with SMD's radii, with def2-SVP on H to F, def2-TZVP on heavier atoms (less the main groups' f functions), and diffuse functions on N, chalcogens and halogens. They were ranked by their free energy in ωB97M-V, the main method, less 8 kJ/mol for each bound water, which is our estimate of its gain from outer waters. The lowest was given outer waters, as were any close second and any likely form with one or two more bound waters, which may last only among outer ones. The lowest of those was then taken, by that method and the potential's vibrations, or by DFT's own where those were in doubt. It's used in every method. The model with no outer waters uses the form from which that cluster was begun, which needn't be its own lowest. Except under its clusters, a species is described below as it is with no outer waters.", "outer_waters": "The learned potential searched about 250 arrangements of the outer waters on that form, and B3LYP-D4 relaxed the whole of the likeliest cluster in which the solute keeps its protons and ligands. Its vibrations are from one-sided differences of DFT's forces, less the potential's estimate of their anharmonic error. A solute X has the chemical potential of X(H₂O)₁₂, less that of (H₂O)₁₂ at a twelfth of the liquid's concentration. One minimum so stands for the liquid's many arrangements. Bound waters may come off as it relaxes, which leaves more than 12 outer ones, and those further ones are subtracted at water's own chemical potential. The solute's conformation isn't searched again among the waters, so it may keep an inner hydrogen bond that they would really open. A free ligand, or an ion with only water's ligands, usually has the mean of two or three independent searches. Any CCSD(T) value with outer waters is ωB97M-V's, plus what CCSD(T) changes in the reaction without them, in which each proton is for this counted as H₃O⁺ less H₂O. There is none if a species has another form among the waters.", "free_energies": "All methods share the terms for nuclear motion: a rigid rotor with B3LYP-D4's unscaled harmonic vibrations, from differences of its forces, with Grimme's free-rotor entropy for modes under about 100 cm⁻¹. Small imaginary wavenumbers, which waters' nearly free turns often give, count as real. The terms include the spin's multiplicity and the symmetry number, which for a complex and its clusters is that of its donors on the nearest ideal polyhedron, halved if it's chiral and its ligand isn't. A linear complex has the whole molecule's, if that is larger. Other forms, conformers and orbital degeneracy aren't counted. Solutes are at 1 mol/L, and water is the pure liquid.", "energies": "Final energies are single points by PySCF, in the def2-TZVPD basis with density fitting, in SMD's continuum of water at 25 °C, with SMD18's radii for Br and I and at least 2 Å for each metal. Elements past Kr have def2's scalar-relativistic core potentials, and there is no other relativity, no spin–orbit coupling and no counterpoise correction. The second continuum is C-PCM, with 1.2 times the van der Waals radii (1.32 Å for H, and at least 2.4 Å for metals) and no surface tensions. The values in a vacuum are on the same structures. There most ions with two or more negative charges don't bind their last electrons, which only the basis holds in. Open shells are unrestricted. Several fillings of the centre's open shell were tried where its levels lie close.", "water": "With outer waters, a water molecule's chemical potential is the step from (H₂O)₁₂ to (H₂O)₁₃, by the means of about 16 searches of each. Without them, it's that of one molecule in the continuum, at 55.34 mol/L.", "protons": "With outer waters, the proton's chemical potential is calculated, as the step from (H₂O)₁₂ to H⁺(H₂O)₁₂. Without them it isn't calculated: its hydration free energy is −1112.5 kJ/mol, which Tissandier and colleagues derived from measurements (as given by Kelly, Cramer and Truhlar, J. Phys. Chem. B 111, 408).", "properties": "Charges, spins and Wiberg's bond orders are of ωB97M-V's orbitals in SMD, in intrinsic atomic orbitals that are built on the free atoms' Hartree–Fock orbitals. The frontier levels are that calculation's too, where the lowest empty one is often a diffuse state, and the dipole is about the centre of mass.", "tests": "Of 464 species that were searched again with twice the starts, 13 came out over 14 kJ/mol lower with outer waters, which is 2.5 powers of ten in a constant, and 13 as much higher. The largest fall was 25 kJ/mol. Of 925 searches of outer waters on ions that had several, 1 ended over 25 kJ/mol above their middle one, or the lower of two. Such a stray is left out, but wouldn't be noticed in a complex with a ligand, which nearly always has only one. In 189 reactions with no outer waters, ωB97M-V/def2-QZVPPD was 2.9 kJ/mol from the main method on average (4.2% of their free energies' mean size). In 189 reactions with no outer waters, ωB97M-V by Psi4 was 0.9 kJ/mol from the main method on average (1.3% of their free energies' mean size).", "runs": "The runs below include those on rival forms, whose warnings needn't apply to the forms that are used."}, "results": [{"model": "with 12 outer waters", "equation": "[Cr(C₆H₆O₇)(H₂O)₄]⁺ ⇌ [Cr(C₆H₅O₇)(H₂O)₃] + H₂O + H⁺", "known_error": "Against 183 pKa values of complexes and oxoacids that were measured, or follow from measured constants, ωB97M-V's values with 12 outer waters were 1.6 powers of ten off on average (26% of their mean size), with a mean error of −0.3. The other methods' average misses were: PBE0-D3(BJ) 2.2, r²SCAN-D4 2.6, CCSD(T) 2.1 (on 81). Between like-charged cases that differ only in the ion or the ligand, the 1548 changes were off by 55% of their measured mean size, and 90% of the 1221 of a power of ten or more had the right sign. Within one oxidation state, the 563 changes were off by 80% of their measured mean size, and 85% of the 362 of a power of ten or more had the right sign. The check of ωB97M-V, whose marks were 2 powers of ten, 50% and 85%, was missed. For the 50 with this case's charges, the mean error was −0.1, with a standard deviation of 2.5. For the 7 with this ion, the mean error was −0.6, with a standard deviation of 1.5. For the 13 with this ligand, the mean error was −0.9, with a standard deviation of 1.4.", "scatter": "Independent searches of one solute's outer waters scatter by about 6 kJ/mol, which here is a standard deviation of about 1.4 in the value.", "pKa": {"ωB97M-V": 0.4, "PBE0-D3(BJ)": -1.9, "r²SCAN-D4": -1.4}, "agreement": "The 3 methods differ in sign, and span 2.3. They share the structures and the model of the water, whose errors aren't in that spread."}, {"model": "with no outer waters", "equation": "[Cr(C₆H₆O₇)(H₂O)₄]⁺ ⇌ [Cr(C₆H₅O₇)(H₂O)₃] + H₂O + H⁺", "known_error": "Against 184 pKa values of complexes and oxoacids that were measured, or follow from measured constants, ωB97M-V's values with no outer waters were 3.7 powers of ten off on average (61% of their mean size), with a mean error of −1.6. The other methods' average misses were: PBE0-D3(BJ) 3.7, r²SCAN-D4 3.6, LC-ωPBE-D3(BJ) 3.8, CCSD(T) 4.3 (on 98). Between like-charged cases that differ only in the ion or the ligand, the 1583 changes were off by 91% of their measured mean size, and 87% of the 1256 of a power of ten or more had the right sign. Within one oxidation state, the 564 changes were off by 118% of their measured mean size, and 85% of the 363 of a power of ten or more had the right sign. The check of ωB97M-V, whose marks were 2 powers of ten, 50% and 85%, was missed. For the 50 with this case's charges, the mean error was −2.6, with a standard deviation of 3.1. For the 7 with this ion, the mean error was −4.5, with a standard deviation of 3.0. For the 13 with this ligand, the mean error was −1.4, with a standard deviation of 2.1.", "pKa": {"ωB97M-V": -6.0, "PBE0-D3(BJ)": -4.4, "r²SCAN-D4": -5.2, "LC-ωPBE-D3(BJ)": -4.9}, "agreement": "The 4 methods agree in sign, and span 1.6, or 27% of ωB97M-V's value. They share the structures and the model of the water, whose errors aren't in that spread.", "in_another_continuum": {"ωB97M-V in C-PCM": -7.0}}], "free_energy's_parts_kJ_per_mol": {"ωB97M-V energy in a vacuum": 1099.4, "ωB97M-V SMD solvation": 71.0, "the protons' cited hydration": -1112.5, "B3LYP-D4 nuclear motion, with spin and symmetry": -92.1, "total with no outer waters": -34.2, "ωB97M-V change to the model with outer waters": 36.7, "total with 12 outer waters": 2.5}, "species": [{"species": "[Cr(C₆H₆O₇)(H₂O)₄]⁺", "spin": "quartet", "spins_tried": ["quartet"], "ωB97M-V_⟨S²⟩": 3.768, "coordination_number": 6, "shape": "octahedral", "opposite_each_other": ["H₂O and H₂O", "H₂O and alcohol O of C₆H₆O₇", "H₂O and carboxyl O (like atom 2) of C₆H₆O₇"], "bonds_to_the_centre": [{"donor": "alcohol O of C₆H₆O₇", "B3LYP-D4_lengths_Å": [1.868], "ωB97M-V_bond_orders": [0.64]}, {"donor": "carboxyl O (like atom 2) of C₆H₆O₇", "B3LYP-D4_lengths_Å": [1.939], "ωB97M-V_bond_orders": [0.47]}, {"donor": "H₂O", "B3LYP-D4_lengths_Å": [2.029, 2.032, 2.056, 2.081], "ωB97M-V_bond_orders": [0.33, 0.33, 0.28, 0.25]}], "ωB97M-V_charges_e": {"Cr": 1.52, "C₆H₆O₇": -1.1, "H₂O, on average": 0.15}, "ωB97M-V_spin_on_the_centre": 2.91, "the_ligands'_movable_protons_are_on": {"carboxyl O (like atom 4)": 2}, "most_positive_proton": {"on": "O", "ωB97M-V_charge_e": 0.445, "B3LYP-D4_bond_length_Å": 0.973}, "ωB97M-V_levels_eV": {"highest filled": -9.584, "lowest empty": 0.464}, "ωB97M-V_dipole_D": 18.75, "ωB97M-V_SMD_solvation_energy_kJ_per_mol": -411.4, "B3LYP-D4_zero_point_energy_kJ_per_mol": 613.0, "symmetry_number": 1, "searched": {"relaxations by the learned potential": 308, "constitutions ranked by DFT": 32, "forms that DFT began to relax": 9}, "other_forms": [{"form": "[Cr(C₆H₆O₇)(H₂O)₃]⁺", "spin": "quartet", "shape": "octahedral", "donors": {"alcohol OH of C₆H₆O₇": 1, "carboxyl O (like atom 4) of C₆H₆O₇": 1, "carboxyl O (like atom 2) of C₆H₆O₇": 1, "H₂O": 3}, "the_ligands'_movable_protons_are_on": {"alcohol O, bound to the centre": 1, "carboxyl O (like atom 4)": 1}, "free_energy_above_it_with_no_outer_waters_kJ_per_mol": {"ωB97M-V": -10.9, "PBE0-D3(BJ)": -14.0, "r²SCAN-D4": -10.7, "LC-ωPBE-D3(BJ)": -17.5}}], "B3LYP-D4_harmonic_wavenumbers_cm⁻¹": "32i 41 48 65 87 95 100 105 126 135 144 165 186 191 201 217 234 244 249 280 284 323 339 359 366 375 412 431 435 448 454 463 471 493 497 555 586 598 616 632 662 670 676 698 715 731 761 821 862 881 898 904 919 935 958 1038 1095 1117 1181 1200 1244 1260 1305 1324 1356 1376 1392 1421 1451 1588 1595 1616 1618 1685 1714 1726 3070 3098 3119 3166 3248 3324 3680 3688 3725 3733 3776 3782 3797 3805", "B3LYP-D4_atoms_Å": "Cr 0.000 0.000 0.000; O 0.112 -1.737 0.679; C 1.228 -2.481 0.277; C 2.340 -2.459 1.391; C 1.718 -2.359 2.756; O 1.446 -1.294 3.298; O 1.467 -3.527 3.332; C 0.817 -3.924 -0.023; C -0.198 -4.086 -1.125; O -0.586 -5.350 -1.261; O -0.627 -3.203 -1.854; C 1.875 -1.792 -0.951; O 1.485 -0.562 -1.114; O 2.714 -2.346 -1.656; H 2.964 -1.566 1.265; H 2.972 -3.352 1.317; H 1.695 -4.527 -0.304; H 0.405 -4.387 0.887; O 1.207 0.690 1.478; O 0.016 1.930 -0.778; O -1.233 -0.606 -1.497; O -1.636 0.544 1.121; H 1.040 -3.388 4.200; H -1.230 -5.424 -1.992; H 0.988 1.557 1.857; H 1.328 0.050 2.231; H 0.272 2.016 -1.712; H -0.803 2.443 -0.676; H -1.074 -1.572 -1.662; H -2.187 -0.498 -1.349; H -2.429 -0.012 1.027; H -1.484 0.638 2.077", "forms_compared_with_outer_waters": {"about": "Each is from its own search, and as DFT left it. Their free energies are by ωB97M-V and the learned potential's vibrations, and are unsure by about 10 kJ/mol. ", "forms": [{"form": "[Cr(C₆H₆O₇)(H₂O)₄]⁺", "spin": "quartet", "shape": "octahedral", "donors": {"alcohol O of C₆H₆O₇": 1, "carboxyl O (like atom 2) of C₆H₆O₇": 1, "H₂O": 4}, "the_ligands'_movable_protons_are_on": {"carboxyl O (like atom 4)": 2}, "free_energy_kJ_per_mol": 0}, {"form": "[Cr(C₆H₆O₇)(H₂O)₃]⁺", "spin": "quartet", "shape": "octahedral", "donors": {"alcohol OH of C₆H₆O₇": 1, "carboxyl O (like atom 4) of C₆H₆O₇": 1, "carboxyl O (like atom 2) of C₆H₆O₇": 1, "H₂O": 3}, "the_ligands'_movable_protons_are_on": {"alcohol O, bound to the centre": 1, "carboxyl O (like atom 4)": 1}, "free_energy_kJ_per_mol": 8}]}, "its_clusters_with_outer_waters": [{"hydrogen_bonds_given_to_the_outer_waters": 8, "hydrogen_bonds_taken_from_them": 4, "ωB97M-V_charge_on_them_e": 0.5, "B3LYP-D4_bonds_to_the_centre_Å": {"alcohol O of C₆H₆O₇": [1.901], "carboxyl O (like atom 2) of C₆H₆O₇": [1.964], "H₂O": [2.011, 2.021, 2.021, 2.052]}, "ωB97M-V_chemical_potential_less_that_with_no_outer_waters_kJ_per_mol": -68.0}], "the_first_cluster's_B3LYP-D4_atoms_Å": "Cr 0.000 0.000 0.000; O 0.679 -1.729 0.404; C 1.888 -2.075 -0.226; C 3.085 -1.874 0.772; C 2.595 -2.086 2.181; O 2.226 -1.146 2.894; O 2.557 -3.333 2.575; C 1.834 -3.528 -0.706; C 0.722 -3.825 -1.682; O 0.456 -5.103 -1.786; O 0.144 -2.957 -2.340; C 2.142 -1.104 -1.407; O 1.381 -0.052 -1.396; O 3.026 -1.304 -2.237; H 3.458 -0.846 0.705; H 3.901 -2.569 0.536; H 2.777 -3.791 -1.213; H 1.742 -4.206 0.154; O 1.238 0.880 1.317; O -0.557 1.855 -0.580; O -1.293 -0.829 -1.360; O -1.429 -0.048 1.428; H 2.123 -3.443 3.498; H -0.278 -5.323 -2.466; H 0.845 1.652 1.834; H 1.642 0.249 1.961; H -0.525 2.036 -1.549; H -1.227 2.415 -0.106; H -0.812 -1.578 -1.784; H -2.076 -1.244 -0.918; H -2.177 -0.654 1.208; H -1.078 -0.341 2.319; O -3.052 -1.925 0.360; H -2.499 -2.689 0.663; H -3.980 -2.199 0.392; O 0.211 1.795 -3.180; H -0.381 1.355 -3.809; H 0.762 1.074 -2.806; O 0.166 2.907 2.604; H -0.556 3.208 2.010; H -0.312 2.518 3.373; O -1.334 1.605 4.542; H -1.328 1.774 5.496; H -1.011 0.679 4.418; O -2.105 3.337 0.975; H -2.711 2.913 1.639; H -2.513 4.179 0.722; O -1.362 -5.807 -3.494; H -1.696 -4.957 -3.876; H -2.124 -6.210 -3.049; O 1.376 -3.795 4.820; H 0.417 -3.717 4.585; H 1.529 -3.116 5.496; O -0.441 -0.833 3.771; H 0.514 -0.969 3.601; H -0.801 -1.736 3.941; O -1.168 -3.455 3.914; H -1.980 -3.851 4.266; H -1.185 -3.590 2.930; O -1.077 -3.547 1.220; H -0.861 -4.391 0.795; H -0.373 -2.900 0.922; O -1.789 -3.253 -4.317; H -1.121 -3.065 -3.620; H -2.597 -2.807 -4.020; O -3.528 2.147 2.946; H -3.903 1.298 2.667; H -2.798 1.911 3.567"}, {"species": "[Cr(C₆H₅O₇)(H₂O)₃]", "spin": "quartet", "spins_tried": ["quartet"], "ωB97M-V_⟨S²⟩": 3.769, "coordination_number": 6, "shape": "octahedral", "opposite_each_other": ["H₂O and alcohol O of C₆H₅O₇", "H₂O and carboxyl O (like atom 2) of C₆H₅O₇", "H₂O and carboxyl O (like atom 4) of C₆H₅O₇"], "bonds_to_the_centre": [{"donor": "alcohol O of C₆H₅O₇", "B3LYP-D4_lengths_Å": [1.891], "ωB97M-V_bond_orders": [0.56]}, {"donor": "carboxyl O (like atom 4) of C₆H₅O₇", "B3LYP-D4_lengths_Å": [1.938], "ωB97M-V_bond_orders": [0.46]}, {"donor": "carboxyl O (like atom 2) of C₆H₅O₇", "B3LYP-D4_lengths_Å": [1.948], "ωB97M-V_bond_orders": [0.46]}, {"donor": "H₂O", "B3LYP-D4_lengths_Å": [2.06, 2.064, 2.074], "ωB97M-V_bond_orders": [0.28, 0.28, 0.26]}], "ωB97M-V_charges_e": {"Cr": 1.5, "C₆H₅O₇": -2.01, "H₂O, on average": 0.17}, "ωB97M-V_spin_on_the_centre": 2.92, "the_ligands'_movable_protons_are_on": {"carboxyl O (like atom 4)": 1}, "most_positive_proton": {"on": "O", "ωB97M-V_charge_e": 0.444, "B3LYP-D4_bond_length_Å": 0.973}, "ωB97M-V_levels_eV": {"highest filled": -9.6, "lowest empty": 0.513}, "ωB97M-V_dipole_D": 24.14, "ωB97M-V_SMD_solvation_energy_kJ_per_mol": -309.6, "B3LYP-D4_zero_point_energy_kJ_per_mol": 509.6, "symmetry_number": 0.5, "searched": {"relaxations by the learned potential": 308, "constitutions ranked by DFT": 32, "forms that DFT began to relax": 9}, "B3LYP-D4_harmonic_wavenumbers_cm⁻¹": "48 58 70 76 76 82 96 117 126 135 153 161 173 187 215 247 266 284 309 323 338 354 383 404 405 420 439 451 477 502 524 549 571 603 633 660 673 683 688 731 751 825 858 900 905 938 957 975 1064 1097 1164 1201 1262 1294 1316 1341 1358 1367 1392 1398 1486 1584 1586 1586 1636 1686 1745 2837 3057 3061 3122 3155 3726 3728 3734 3799 3802 3809", "B3LYP-D4_atoms_Å": "Cr 0.000 0.000 0.000; O -0.890 0.644 1.539; C -1.969 -0.231 1.843; C -2.982 0.506 2.734; C -3.453 1.840 2.186; O -2.563 2.536 1.490; O -4.570 2.289 2.394; C -1.436 -1.481 2.565; C -0.298 -2.236 1.882; O 0.335 -1.688 0.891; O 0.022 -3.349 2.315; C -2.610 -0.660 0.494; O -1.786 -0.587 -0.509; O -3.771 -1.052 0.404; H -3.856 -0.124 2.936; H -2.493 0.721 3.699; H -2.250 -2.194 2.762; H -1.046 -1.163 3.546; O -0.254 1.746 -1.071; O 0.867 -0.777 -1.716; O 1.838 0.708 0.605; H -1.722 1.970 1.404; H -1.173 1.933 -1.331; H 0.071 2.557 -0.642; H 1.460 -1.538 -1.593; H 1.335 -0.159 -2.303; H 1.853 1.138 1.477; H 2.306 1.307 -0.001", "its_clusters_with_outer_waters": [{"hydrogen_bonds_given_to_the_outer_waters": 6, "hydrogen_bonds_taken_from_them": 5, "ωB97M-V_charge_on_them_e": 0.17, "B3LYP-D4_bonds_to_the_centre_Å": {"alcohol O of C₆H₅O₇": [1.931], "carboxyl O (like atom 4) of C₆H₅O₇": [1.958], "carboxyl O (like atom 2) of C₆H₅O₇": [1.97], "H₂O": [2.006, 2.019, 2.046]}, "ωB97M-V_chemical_potential_less_that_with_no_outer_waters_kJ_per_mol": -47.4}], "the_first_cluster's_B3LYP-D4_atoms_Å": "Cr 0.000 0.000 0.000; O -0.558 0.843 1.645; C -1.668 0.136 2.179; C -2.436 1.059 3.140; C -2.842 2.386 2.528; O -1.992 2.901 1.645; O -3.863 2.982 2.828; C -1.183 -1.124 2.915; C -0.289 -2.061 2.112; O 0.209 -1.675 0.991; O -0.036 -3.188 2.577; C -2.566 -0.284 0.981; O -1.936 -0.337 -0.147; O -3.762 -0.551 1.123; H -3.328 0.563 3.538; H -1.771 1.293 3.989; H -2.033 -1.703 3.303; H -0.591 -0.799 3.786; O -0.129 1.755 -0.963; O 0.418 -1.038 -1.680; O 1.996 0.378 0.244; H -1.233 2.230 1.498; H -0.952 2.076 -1.445; H 0.673 1.999 -1.482; H 1.084 -1.779 -1.565; H 0.644 -0.555 -2.518; H 2.167 0.827 1.116; H 2.360 0.938 -0.479; O 0.939 0.340 -3.931; H 0.016 0.634 -4.151; H 1.249 -0.176 -4.691; O -1.582 5.391 -2.088; H -1.717 5.493 -1.112; H -0.635 5.542 -2.229; O -5.196 -0.108 -1.234; H -4.774 -0.376 -0.387; H -4.535 -0.392 -1.905; O -2.178 2.739 -2.243; H -1.971 3.708 -2.262; H -3.044 2.653 -1.761; O 2.317 1.829 -2.103; H 2.003 1.342 -2.901; H 2.834 2.584 -2.420; O -2.131 5.527 0.587; H -1.531 6.067 1.124; H -2.076 4.628 0.973; O 2.161 -3.018 -1.362; H 1.923 -3.579 -0.578; H 3.032 -2.649 -1.150; O -4.537 2.534 -0.934; H -4.827 1.591 -1.039; H -4.395 2.648 0.018; O 1.435 -4.622 0.737; H 2.183 -5.024 1.203; H 0.938 -4.115 1.429; O -1.662 1.023 -4.238; H -2.026 1.297 -5.093; H -1.892 1.745 -3.595; O 1.847 1.430 2.712; H 0.893 1.212 2.565; H 2.149 0.818 3.401; O -2.963 -0.960 -2.693; H -2.536 -0.802 -1.825; H -2.542 -0.309 -3.296"}], "run_times": ["a search by a learned potential (OrbMol-v2, with a cheap continuum), with single points and forces by B3LYP-D4 in C-PCM water in PySCF, 2 runs (34 to 35 atoms): 1,954 to 2,212 s each on 16 vCPUs (AMD EPYC).", "relaxation of the likeliest forms by B3LYP-D4 in C-PCM water, in PySCF, 2 runs (31 to 35 atoms): 1,633 to 2,278 s each on 16 vCPUs (AMD EPYC).", "a search by a learned potential (OrbMol-v2, with a cheap continuum), with single points by B3LYP-D4 in C-PCM water in PySCF (3 atoms): 18 s on 8 vCPUs (AMD EPYC).", "relaxation of the likeliest forms by B3LYP-D4 in C-PCM water, in PySCF (3 atoms): 17 s on 4 vCPUs (AMD EPYC).", "vibrations by B3LYP-D4 in C-PCM water, in PySCF (3 atoms): 5 s on 4 vCPUs (AMD EPYC).", "def2-TZVPD single points in PySCF, in four functionals in SMD water, and in ωB97M-V also in C-PCM and a vacuum (3 atoms): 11 s on 4 vCPUs (AMD EPYC).", "def2-TZVPD single points in PySCF, in four functionals in SMD water, and in ωB97M-V also in C-PCM and a vacuum, 5 runs (28 to 32 atoms): 1,387 to 1,997 s each on 8 vCPUs (AMD EPYC).", "def2-TZVPD single points in PySCF, in four functionals in SMD water, and in ωB97M-V also in C-PCM and a vacuum (35 atoms): 1,379 s on 16 vCPUs (AMD EPYC).", "vibrations by B3LYP-D4 in C-PCM water, in PySCF, 3 runs (28 to 32 atoms): 1,104 to 1,807 s each on 32 vCPUs (AMD EPYC).", "a search of outer waters by a learned potential (OrbMol-v2, with a cheap continuum), 3 runs (64 to 68 atoms): 1,164 to 2,065 s each on 32 vCPUs (AMD EPYC, Intel Xeon).", "relaxation with outer waters by B3LYP-D4 in C-PCM water, in PySCF, 3 runs (64 to 68 atoms): 1,751 to 2,483 s each on 32 vCPUs (AMD EPYC, Intel Xeon).", "def2-TZVPD single points in PySCF, in three functionals in SMD water, 3 runs (64 to 68 atoms): 1,540 to 2,248 s each on 60 vCPUs (AMD EPYC, Intel Xeon).", "vibrations with outer waters by B3LYP-D4 in C-PCM water, in PySCF, 13 runs (64 to 68 atoms): 2,582 to 4,676 s each on 32 vCPUs (AMD EPYC, Intel Xeon)."]}